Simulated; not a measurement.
{"formula": "Sr2ScSbO6", "space_group": "P2_1/c", "property": "point defect", "of": {"defect": "Co on Sc's site"}, "method": {"name": "r²SCAN supercell at one k-point, searched from several starting structures in PBEsol, relaxed in VASP, given its energies by single points in our DFT code, corrected for its size, and set against HSE06's band edges", "program": "VASP 6.6.1 for the supercells' structures, with our DFT code for their energies, our DFT code for the band edges and the permittivity, and pydefect 0.10.1 for the correction", "known_error": "Twenty-nine levels of Ti to Cu, nearly all in tetrahedral semiconductors, were 0.2 eV from measured ones on average, but both in gaps of over 3.5 eV were 0.8 too high; formation energies were 0.5 eV off for Schottky and Frenkel pairs, nearly all in halides, and a like calculation of neutral oxygen vacancies was 0.8 eV off. All those tests but the oxygen vacancies' had VASP's energies for the supercells, and not our DFT code's. The cells weren't relaxed again in our DFT code, which would usually change the energies only slightly. A capture's relaxation and emission peak are more sensitive to that."}, "notes": ["Charges from +4 to −2 were calculated, in a supercell of 80 atoms whose images lie 11.4 Å apart. There, at one mean-value k-point, away from Γ, VASP relaxed 36 defect structures with PBEsol, and then, with r²SCAN, the best at each charge that the defect held. A relaxation stops, often at its first step in the second functional, once it is predicted to gain under 4 meV more in the first or 8 meV in the second, and that gain is counted. One that runs out of steps may have up to 50 meV left. The size correction (after Kumagai and Oba) uses a static permittivity of 18 to 21 by axis.", "The remaining notes are on the crystal's structure and ground state.", "The gap in r²SCAN is typically 20 to 30% too narrow, by our tests."], "caution": "Some of these results are doubtful; see the notes after them.", "values": {"host_band_gap_eV": 5.71, "stable_charges": [4, 2, 1, 0, -1, -2], "further_charges_may_be_stable": true, "transition_levels": [{"charges": "+4/+2", "above_valence_band_eV": 0.1, "below_conduction_band_eV": 5.6}, {"charges": "+2/+1", "above_valence_band_eV": 0.67, "below_conduction_band_eV": 5.03}, {"charges": "+1/0", "above_valence_band_eV": 1.12, "below_conduction_band_eV": 4.58}, {"charges": "0/-1", "above_valence_band_eV": 2.35, "below_conduction_band_eV": 3.35}, {"charges": "-1/-2", "above_valence_band_eV": 4.96, "below_conduction_band_eV": 0.75}], "formation_energy_with_fermi_level_at_valence_band_top_eV": {"+4": -1.52, "+2": -1.31, "+1": -0.64, "0": 0.48, "-1": 2.84, "-2": 7.8}, "formation_energy_with_fermi_level_in_mid_gap_eV": -0.02, "growth_for_these_energies": {"favours_the_defect": "most", "chemical_potentials_from_elements_at_0_K_eV": {"Co": -0.38, "Sc": -7.46}, "in_equilibrium_with": ["solid Sr₆Sb₂O₁₁ (structure by analogy)", "solid Sr₂Sb₂O₇ from the Materials Project", "solid SrCo₂O₄ (structure by analogy)"]}, "unpaired_electrons": {"+4": null, "+2": null, "+1": null, "0": 4, "-1": 3, "-2": 2}, "capture_of_a_carrier": {"charge_before": 0, "captures": "electron", "zero_phonon_line_eV": 3.35, "relaxation_energy_eV": 0.77, "mean_phonon_energy_meV": 73, "huang_rhys_factor": 10.6, "classical_barrier_to_nonradiative_capture_eV": 2.14, "emission_peak_if_radiative_eV": 2.58, "emission_width_at_300_K_eV": 0.59}}, "structure": {"cell": {"a": 5.7, "b": 5.689, "c": 9.848, "beta": 125.3}, "sites": [["Sr", "4e", 0.254, 0.0167, 0.7503], ["Sc", "2a", 0, 0, 0], ["Sb", "2d", 0.5, 0, 0.5], ["O", "4e", 0.2001, 0.0074, 0.2568], ["O", "4e", 0.2641, 0.7212, 0.0296], ["O", "4e", 0.3098, 0.2333, 0.0297]], "relaxed_in": "r²SCAN", "starting_structure": "a calculated one from the Materials Project"}, "ground_state": {"method": "r²SCAN", "program": "our DFT code", "energy_above_hull_meV_per_atom": 0, "magnetic_order": "none"}, "notes_on_the_results": {"notes": ["Aligned by the mean electrostatic potential, HSE06's valence-band top lies 0.79 eV below r²SCAN's, and its conduction-band bottom 0.44 eV above r²SCAN's, whose gap is 4.47 eV with the supercell's settings. These values leave out spin–orbit coupling, which hardly changes the ground state's gap. Unless it is said below, a deep level stays put while those edges move, so its depth changes by that edge's shift.", "The formation energies and levels are from single points in our DFT code with r²SCAN, at the same k-point, on the structures that VASP relaxed: the perfect cell's and the defect's at charges of +4, +2, +1, 0, −1 and −2. The elements' energies are our DFT code's too, as the chemical potentials are. The structures, the spins, the orbitals that decide which states count and the relaxation that follows a capture are VASP's. So are r²SCAN's own gap and band edges above, and the energy by which the perfect crystal traps a carrier, which therefore compares only roughly with the energies here. Any other structure's energy is VASP's, plus the two codes' difference at the nearest of those charges.", "The level (+4/+2) is where those two charges cross, but the charge +3 may be stable between them, since its electron might trap itself in so polar a crystal, and no distortion that would trap it was calculated. The charge of +2 may not be stable at all, since the state at a charge of +3 may lie lower.", "At a charge of 0, with four unpaired electrons and 78% of the atoms' spin on one Co, it has 6 O at 2.00 to 2.07 Å, where Sc had 6 O at 2.09 Å. At a charge of −1, with three unpaired electrons and 90% of the atoms' spin on one Co, it has 6 O at 2.09 Å, where Sc had 6 O at 2.09 Å. At a charge of +1, with five unpaired electrons and 67% of the atoms' spin on one Co, it has 6 O at 2.01 Å, where Sc had 6 O at 2.09 Å. At a charge of +2, with two unpaired electrons and 81% of the atoms' spin on one Co, it has 6 O at 1.91 to 1.95 Å, where Sc had 6 O at 2.09 Å. At a charge of −2, with two unpaired electrons and 92% of the atoms' spin on one Co, it has 6 O at 2.14 Å, where Sc had 6 O at 2.09 Å.", "At a charge of 0 the defect can capture an electron from the conduction-band bottom, which frees 3.35 eV. The atoms then move, by 1.4 amu^½ Å in mass-weighted distance, and give 0.77 eV to phonons, so the emission peaks at 2.58 eV. Of that relaxation, 0.38 eV is the correction for the cell's size, mostly for the ions' polarisation beyond it. The motion and its forces are only those within the cell. By the forces that set off that motion, the phonons' mean energy is 73 meV, and so the Huang–Rhys factor is 11. That makes the band 0.56 eV wide at half its height in the cold, and 0.59 eV at 300 K. The two states' parabolas cross 2.1 eV up, which is the classical barrier to capture without light. Any error in HSE06's gap passes into these energies. Stiff modes rule the phonons' mean energy, so the Huang–Rhys factor is a lower bound. This isn't the light of a transition within Co's own d or f shells, which wasn't calculated. The electron is taken from its band's edge, though by this method it first traps itself in this crystal, by 0.66 eV, which would lower the zero-phonon line by as much. In our tests in GaN, this method's emission peaks were 0.15 to 0.9 eV too low.", "Where Co has a partly filled d or f shell, its levels are less sure, since r²SCAN misplaces such a shell. The spin isn't settled, since with four unpaired electrons the charge of +2 lies only about 0.10 eV higher than with two; and with one unpaired electron the charge of +1 lies only about 0.12 eV higher than with five. At a charge of +4 a state with four unpaired electrons lay lowest in PBEsol, but had some of its charge in a band. So the one that was kept, with no unpaired electrons, may be an excited state, and that charge more stable than it seems.", "These further numbers aren't settled. A state at a charge of +3 isn't counted, since some of the charge is in a band. If it is counted, then by r²SCAN's own states, at +4, +3, +2, +1, 0, −1 and −2, the metastable (+4/+3) lies 0.38 eV above the valence-band top. A carrier in a wide orbital is counted from its band edge there, and moves with it from r²SCAN to HSE06. The energy of so spread a hole depends on the cell. At its one k-point, the perfect crystal's highest filled level lies 0.10 eV below the valence-band top.", "O₂ is taken as no richer than at 1000 K and 1 bar, and all else is at 0 K. With the Fermi level less than 0.66 eV above the valence-band top, or less than 2.87 eV below the conduction-band bottom, its energy is below zero, so it would form until it had pushed the Fermi level back.", "The level (+4/+2) lies inside r²SCAN's own valence band, and would leave the gap if it moved with that edge to HSE06's. The level (+2/+1) lies inside r²SCAN's own valence band, and would leave the gap if it moved with that edge to HSE06's. The level (+4/+2) lies so near the valence-band top that the charge +4 may not be stable. By this method, the last hole at a charge of +4 and +2 is bound hardly more deeply, if at all, than one that traps itself in the perfect crystal, which gains 0.47 eV with its self-interaction avoided. So it may belong or pass to the host, and those charges may not be stable. By this method, the last electron at a charge of −2 is bound hardly more deeply, if at all, than one that traps itself in the perfect crystal, which gains 0.66 eV with its self-interaction avoided. So it may belong or pass to the host, and that charge may not be stable. Its structure at a charge of +4 isn't described here, and may differ by bonds that are broken or made. No charge more positive than +4 was calculated, though it may reach one, so a level may be missing, and the formation energy too high. An electron that might trap itself beside it wasn't sought. Only the nearest neighbours are listed, so longer bonds may be left out. HSE06 often makes so wide a gap too narrow, by a few tenths of an eV or, in the widest, by over 2 eV, so levels may lie further from one edge or both than is given, and one just inside the true gap may be missed. The edges' error also passes into the formation energies of charged states, and of those with a shallow or localised carrier."]}, "run_times": {"this_property": ["Our DFT code, r²SCAN single point, 8 runs: from 11 s (20 atoms, 36 k-points) to 2.9 min (80 atoms, 1 k-point, spin-polarised, charged cell) on 4 vCPUs (Intel Xeon), summing to 12 min.", "Our DFT code, HSE06 single point with band energies (20 atoms, 24 k-points, bands at 3 k-points): 95 s on 16 vCPUs (Intel Xeon).", "Our DFT code, r²SCAN single point with band energies (20 atoms, 80 k-points, bands at 4 k-points): 30 s on 4 vCPUs (Intel Xeon).", "Our DFT code, r²SCAN DFPT Γ-point phonons, permittivity and Born charges with their ground state (20 atoms, 36 k-points, further k-points of its own for the field's response): 43 s on 16 vCPUs (AMD EPYC).", "pydefect, finite-size charge corrections, 43 runs: 2 to 4 s each on 4 vCPUs, summing to 1.8 min.", "Its runs, timed or not, include those on the perfect crystal, and any on an element, but not those behind its hull of competing phases."]}}